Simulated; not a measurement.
{"formula": "BaZn2Si2O7", "space_group": "Cmcm", "property": "infrared spectrum", "method": {"name": "r²SCAN, from the harmonic vibrations at Γ and the Born charges", "program": "dft", "known_error": "In our tests of r²SCAN on 200 measured infrared and Raman lines of 41 crystals, half of the frequencies were within 1.6% and nine in ten within 7%, soft ones worst, but no intensity was compared with a measurement."}, "notes": ["By symmetry, the optical modes are 10Ag + 11B1g + 7B2g + 8B3g, seen in Raman spectra alone; 8B1u + 10B2u + 9B3u, seen in infrared spectra alone; and 6Au, seen in neither.", "The lines are at their harmonic, transverse frequencies. Stability away from Γ wasn't calculated. Intensities are areas, averaged over directions and for a mole of the formula as it's written. A relative one has the largest as 100, and is null where symmetry forbids the line. Brackets give the direction of the field that is absorbed. Only the main shares of the kinetic energy are given. A line with no motion named may still stretch bonds.", "The remaining notes are on the crystal's structure and ground state.", "The gap in r²SCAN is typically 20 to 30% too narrow, by our tests."], "values": {"infrared_active_lines": 27, "strongest_line_cm-1": 981, "its_intensity_km_per_mol": 1501, "total_intensity_km_per_mol": 7119, "highest_polar_longitudinal_frequency_cm-1": 1064, "lines": [{"frequency_cm-1": 62, "symmetry": "B1g", "relative_intensity": null, "raman_active": true, "kinetic_energy": "Ba 76%"}, {"frequency_cm-1": 64, "symmetry": "B3g", "relative_intensity": null, "raman_active": true, "kinetic_energy": "Ba 71%, O 17%"}, {"frequency_cm-1": 75, "symmetry": "Ag", "relative_intensity": null, "raman_active": true, "kinetic_energy": "Ba 97%"}, {"frequency_cm-1": 75, "symmetry": "B2u (∥ b)", "relative_intensity": 6, "raman_active": false, "kinetic_energy": "Ba 62%, O 24%"}, {"frequency_cm-1": 77, "symmetry": "B2g", "relative_intensity": null, "raman_active": true, "kinetic_energy": "Zn 64%, O 36%"}, {"frequency_cm-1": 82, "symmetry": "B1u (∥ c)", "relative_intensity": 2, "raman_active": false, "kinetic_energy": "Zn 36%, O 32%, Ba 30%"}, {"frequency_cm-1": 95, "symmetry": "B1g", "relative_intensity": null, "raman_active": true, "kinetic_energy": "O 70%, Si 17%", "motion": "turns Si₂O₇ groups"}, {"frequency_cm-1": 105, "symmetry": "B3u (∥ a)", "relative_intensity": 5, "raman_active": false, "kinetic_energy": "Ba 63%, O 19%"}, {"frequency_cm-1": 113, "symmetry": "B1u (∥ c)", "relative_intensity": 0, "raman_active": false, "kinetic_energy": "Zn 43%, O 39%, Ba 17%"}, {"frequency_cm-1": 116, "symmetry": "B3g", "relative_intensity": null, "raman_active": true, "kinetic_energy": "O 53%, Zn 39%"}, {"frequency_cm-1": 122, "symmetry": "Ag", "relative_intensity": null, "raman_active": true, "kinetic_energy": "Zn 71%, O 21%"}, {"frequency_cm-1": 133, "symmetry": "Au", "relative_intensity": null, "raman_active": false, "kinetic_energy": "Zn 76%, O 22%"}, {"frequency_cm-1": 141, "symmetry": "B2g", "relative_intensity": null, "raman_active": true, "kinetic_energy": "Zn 81%, O 19%"}, {"frequency_cm-1": 147, "symmetry": "B1g", "relative_intensity": null, "raman_active": true, "kinetic_energy": "Zn 40%, Ba 23%, Si 19%"}, {"frequency_cm-1": 157, "symmetry": "B1u (∥ c)", "relative_intensity": 8, "raman_active": false, "kinetic_energy": "Zn 43%, O 39%, Ba 16%"}, {"frequency_cm-1": 159, "symmetry": "Au", "relative_intensity": null, "raman_active": false, "kinetic_energy": "O 81%", "motion": "bends Si₂O₇ groups"}, {"frequency_cm-1": 163, "symmetry": "B3u (∥ a)", "relative_intensity": 5, "raman_active": false, "kinetic_energy": "O 77%, Si 17%", "motion": "turns Si₂O₇ groups"}, {"frequency_cm-1": 164, "symmetry": "B2u (∥ b)", "relative_intensity": 8, "raman_active": false, "kinetic_energy": "O 55%, Zn 36%"}, {"frequency_cm-1": 169, "symmetry": "B3g", "relative_intensity": null, "raman_active": true, "kinetic_energy": "Zn 37%, O 33%, Ba 24%"}, {"frequency_cm-1": 184, "symmetry": "B2g", "relative_intensity": null, "raman_active": true, "kinetic_energy": "O 58%, Zn 27%, Si 16%", "motion": "bends Si₂O₇ groups"}, {"frequency_cm-1": 186, "symmetry": "B1g", "relative_intensity": null, "raman_active": true, "kinetic_energy": "Zn 76%, O 23%"}, {"frequency_cm-1": 200, "symmetry": "Ag", "relative_intensity": null, "raman_active": true, "kinetic_energy": "O 79%, Si 20%", "motion": "shifts Si₂O₇ groups"}, {"frequency_cm-1": 200, "symmetry": "B2u (∥ b)", "relative_intensity": 0, "raman_active": false, "kinetic_energy": "Zn 79%, O 17%"}, {"frequency_cm-1": 244, "symmetry": "B1u (∥ c)", "relative_intensity": 10, "raman_active": false, "kinetic_energy": "O 69%, Zn 20%"}, {"frequency_cm-1": 270, "symmetry": "B3g", "relative_intensity": null, "raman_active": true, "kinetic_energy": "O 89%"}, {"frequency_cm-1": 271, "symmetry": "B1g", "relative_intensity": null, "raman_active": true, "kinetic_energy": "O 43%, Zn 39%, Si 19%"}, {"frequency_cm-1": 278, "symmetry": "Au", "relative_intensity": null, "raman_active": false, "kinetic_energy": "O 74%, Si 23%", "motion": "turns Si₂O₇ groups"}, {"frequency_cm-1": 282, "symmetry": "B1u (∥ c)", "relative_intensity": 7, "raman_active": false, "kinetic_energy": "O 73%, Zn 16%", "motion": "bends Si₂O₇ groups"}, {"frequency_cm-1": 282, "symmetry": "B3u (∥ a)", "relative_intensity": 14, "raman_active": false, "kinetic_energy": "Zn 50%, O 39%"}, {"frequency_cm-1": 287, "symmetry": "B2g", "relative_intensity": null, "raman_active": true, "kinetic_energy": "O 70%, Si 18%", "motion": "turns Si₂O₇ groups"}, {"frequency_cm-1": 297, "symmetry": "B3g", "relative_intensity": null, "raman_active": true, "kinetic_energy": "O 75%, Zn 16%", "motion": "bends Si₂O₇ groups"}, {"frequency_cm-1": 299, "symmetry": "B2u (∥ b)", "relative_intensity": 8, "raman_active": false, "kinetic_energy": "O 54%, Zn 27%, Si 18%"}, {"frequency_cm-1": 313, "symmetry": "Ag", "relative_intensity": null, "raman_active": true, "kinetic_energy": "O 67%, Si 21%", "motion": "bends Si₂O₇ groups"}, {"frequency_cm-1": 335, "symmetry": "Ag", "relative_intensity": null, "raman_active": true, "kinetic_energy": "O 83%", "motion": "bends Si₂O₇ groups"}, {"frequency_cm-1": 343, "symmetry": "B2u (∥ b)", "relative_intensity": 2, "raman_active": false, "kinetic_energy": "O 85%", "motion": "bends Si₂O₇ groups"}, {"frequency_cm-1": 397, "symmetry": "B3u (∥ a)", "relative_intensity": 6, "raman_active": false, "kinetic_energy": "O 65%, Si 31%", "motion": "bends Si₂O₇ groups"}, {"frequency_cm-1": 407, "symmetry": "B1g", "relative_intensity": null, "raman_active": true, "kinetic_energy": "O 76%", "motion": "bends Si₂O₇ groups"}, {"frequency_cm-1": 437, "symmetry": "B3u (∥ a)", "relative_intensity": 1, "raman_active": false, "kinetic_energy": "O 59%, Si 41%", "motion": "bends Si₂O₇ groups"}, {"frequency_cm-1": 445, "symmetry": "B2g", "relative_intensity": null, "raman_active": true, "kinetic_energy": "O 86%", "motion": "bends Si₂O₇ groups"}, {"frequency_cm-1": 447, "symmetry": "B1g", "relative_intensity": null, "raman_active": true, "kinetic_energy": "O 52%, Si 36%", "motion": "bends Si₂O₇ groups"}, {"frequency_cm-1": 455, "symmetry": "Au", "relative_intensity": null, "raman_active": false, "kinetic_energy": "O 81%", "motion": "bends Si₂O₇ groups"}, {"frequency_cm-1": 467, "symmetry": "B1u (∥ c)", "relative_intensity": 8, "raman_active": false, "kinetic_energy": "O 91%", "motion": "bends Si₂O₇ groups"}, {"frequency_cm-1": 472, "symmetry": "B2u (∥ b)", "relative_intensity": 18, "raman_active": false, "kinetic_energy": "O 71%, Si 27%", "motion": "bends Si₂O₇ groups"}, {"frequency_cm-1": 479, "symmetry": "Ag", "relative_intensity": null, "raman_active": true, "kinetic_energy": "O 76%, Si 24%", "motion": "bends Si₂O₇ groups"}, {"frequency_cm-1": 495, "symmetry": "B1g", "relative_intensity": null, "raman_active": true, "kinetic_energy": "O 77%, Si 22%", "motion": "bends Si₂O₇ groups"}, {"frequency_cm-1": 498, "symmetry": "B3u (∥ a)", "relative_intensity": 46, "raman_active": false, "kinetic_energy": "O 83%", "motion": "bends Si₂O₇ groups"}, {"frequency_cm-1": 511, "symmetry": "B3g", "relative_intensity": null, "raman_active": true, "kinetic_energy": "O 91%", "motion": "bends Si₂O₇ groups"}, {"frequency_cm-1": 544, "symmetry": "B2g", "relative_intensity": null, "raman_active": true, "kinetic_energy": "O 77%, Si 16%", "motion": "bends Si₂O₇ groups"}, {"frequency_cm-1": 549, "symmetry": "Ag", "relative_intensity": null, "raman_active": true, "kinetic_energy": "O 83%", "motion": "bends Si₂O₇ groups"}, {"frequency_cm-1": 550, "symmetry": "B2u (∥ b)", "relative_intensity": 2, "raman_active": false, "kinetic_energy": "O 80%, Si 17%", "motion": "bends Si₂O₇ groups"}, {"frequency_cm-1": 563, "symmetry": "B1u (∥ c)", "relative_intensity": 28, "raman_active": false, "kinetic_energy": "O 76%, Si 21%", "motion": "bends Si₂O₇ groups"}, {"frequency_cm-1": 583, "symmetry": "Au", "relative_intensity": null, "raman_active": false, "kinetic_energy": "O 84%, Si 16%", "motion": "bends Si₂O₇ groups"}, {"frequency_cm-1": 594, "symmetry": "B3g", "relative_intensity": null, "raman_active": true, "kinetic_energy": "O 85%", "motion": "bends Si₂O₇ groups"}, {"frequency_cm-1": 653, "symmetry": "B2u (∥ b)", "relative_intensity": 10, "raman_active": false, "kinetic_energy": "O 51%, Si 49%", "motion": "stretches Si–O symmetrically"}, {"frequency_cm-1": 667, "symmetry": "Ag", "relative_intensity": null, "raman_active": true, "kinetic_energy": "O 54%, Si 46%", "motion": "stretches Si–O symmetrically"}, {"frequency_cm-1": 832, "symmetry": "B3u (∥ a)", "relative_intensity": 61, "raman_active": false, "kinetic_energy": "O 81%, Si 18%", "motion": "stretches Si–O"}, {"frequency_cm-1": 834, "symmetry": "B1g", "relative_intensity": null, "raman_active": true, "kinetic_energy": "O 81%, Si 19%", "motion": "stretches Si–O"}, {"frequency_cm-1": 881, "symmetry": "B2u (∥ b)", "relative_intensity": 14, "raman_active": false, "kinetic_energy": "O 69%, Si 30%", "motion": "stretches Si–O"}, {"frequency_cm-1": 886, "symmetry": "Ag", "relative_intensity": null, "raman_active": true, "kinetic_energy": "O 63%, Si 36%", "motion": "stretches Si–O"}, {"frequency_cm-1": 925, "symmetry": "B1g", "relative_intensity": null, "raman_active": true, "kinetic_energy": "O 70%, Si 30%", "motion": "stretches Si–O antisymmetrically"}, {"frequency_cm-1": 938, "symmetry": "B3u (∥ a)", "relative_intensity": 24, "raman_active": false, "kinetic_energy": "O 88%", "motion": "stretches Si–O antisymmetrically"}, {"frequency_cm-1": 938, "symmetry": "B1g", "relative_intensity": null, "raman_active": true, "kinetic_energy": "O 81%, Si 19%", "motion": "stretches Si–O antisymmetrically"}, {"frequency_cm-1": 951, "symmetry": "B2u (∥ b)", "relative_intensity": 75, "raman_active": false, "kinetic_energy": "O 68%, Si 32%", "motion": "stretches Si–O"}, {"frequency_cm-1": 957, "symmetry": "Ag", "relative_intensity": null, "raman_active": true, "kinetic_energy": "O 71%, Si 29%", "motion": "stretches Si–O"}, {"frequency_cm-1": 981, "symmetry": "B1u (∥ c)", "relative_intensity": 100, "raman_active": false, "kinetic_energy": "O 56%, Si 44%", "motion": "stretches Si–O antisymmetrically"}, {"frequency_cm-1": 986, "symmetry": "B2g", "relative_intensity": null, "raman_active": true, "kinetic_energy": "O 55%, Si 45%", "motion": "stretches Si–O antisymmetrically"}, {"frequency_cm-1": 988, "symmetry": "B3u (∥ a)", "relative_intensity": 2, "raman_active": false, "kinetic_energy": "O 64%, Si 36%", "motion": "stretches Si–O antisymmetrically"}, {"frequency_cm-1": 1012, "symmetry": "Au", "relative_intensity": null, "raman_active": false, "kinetic_energy": "O 58%, Si 42%", "motion": "stretches Si–O antisymmetrically"}, {"frequency_cm-1": 1028, "symmetry": "B3g", "relative_intensity": null, "raman_active": true, "kinetic_energy": "O 56%, Si 44%", "motion": "stretches Si–O antisymmetrically"}]}, "structure": {"cell": {"a": 12.96, "b": 7.838, "c": 6.625}, "sites": [["Ba", "4c", 0, 0.2335, 0.25], ["Zn", "8e", 0.2747, 0, 0], ["Si", "8g", 0.1187, 0.7962, 0.25], ["O", "4c", 0, 0.881, 0.25], ["O", "8g", 0.1929, 0.9663, 0.25], ["O", "16h", 0.1317, 0.3104, 0.5445]], "relaxed_in": "r²SCAN", "starting_structure": "a calculated one from the Materials Project"}, "ground_state": {"method": "r²SCAN", "program": "dft", "energy_above_hull_meV_per_atom": 0, "magnetic_order": "none"}, "notes_on_the_results": {"notes": ["The Born charges, as means over directions and each element's atoms, are 2.70 for Ba, 2.08 for Zn, 3.02 for Si and −1.84 for O.", "The remaining notes are on the crystal's structure and ground state.", "The crystal's relaxation began in space group Cmc2_1 with 24 atoms in the primitive cell, and ended within 0.03 Å of the higher symmetry of space group Cmcm."]}, "run_times": {"this_property": ["r²SCAN DFPT Γ-point phonons, permittivity and Born charges with their ground state (24 atoms, 36 k-points, 36-point k-mesh for the density and further k-points of its own for the field's response): 44 s on 16 vCPUs (AMD EPYC)."]}}